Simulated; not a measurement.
{"subject": "Diffusion of Na along the coincidence interface of Cu(111) with N-terminated WC-type TaN(0001)", "series": ["Solutes and the host's own atoms diffusing along the coincidence interface of Cu(111) with N-terminated WC-type TaN(0001), in which the moving element changes", "Diffusion of Na along interfaces of Cu (fcc), in which the liner or cap changes"], "method": "Plane-wave PAW r²SCAN, at a cutoff of 510 eV, with no spin–orbit coupling, zero-point energy, tunnelling or entropy. The periodic cell has 147 sites and one defect, 8.8 Å from its images. Its size is fixed, as are the atoms at its second interface, 14.0 Å away through the Cu and 9.9 Å on the other side. The perfect crystal's cell has 108 sites, and meshes that are about as dense. A learned potential proposed the defect's forms and the hops between them, some of several atoms at once, from 4.5 Å into the Cu, where heights are negative, to 1.0 Å beyond the interface. The guest wasn't tried on the sites of the TaN or inside that, where it may lie lower. An optimiser of ours then relaxed on r²SCAN's forces the forms that might be lowest, and the forms and saddles of the lowest routes, aiming at 0.03 eV/Å, on 6 k-points and with a Gaussian smearing of 0.25 eV. Those runs had no spin. Hops in which atoms pass from site to site in a ring round the cell were left out. Each relaxed hop was traced from end to end, in steps that move no atom by more than about 1 Å, so a short one may have no points but its ends and its top. No frequencies were calculated. Each energy is a single point on 35 k-points, with a search for lower electronic states, extrapolated from a smearing of 0.15 eV. There the program solves a few k-points and interpolates to the rest, and the search's trials take a coarser mesh. The other methods are such single points on r²SCAN's deciding structures, on 35 k-points, scaled to their own volume of Cu: PBEsol (480 eV, lengths × 0.9964) and RPBE (480 eV, lengths × 1.0269). Lengths, charges and moments are r²SCAN's. A route is a chain of hops that carries Na on without end, at least partly along the named direction, and its migration barrier is its highest point over that defect's lowest form. A guest and its vacancy or extra atom travel together, within about half the cell's width, so routes on which they part are left out. Each activation energy counts from the lowest state in its own cell, so where the interface binds the mover it can have a higher one than the crystal and still carry more. An activation energy adds the cost of forming that defect from the lowest state of Na in the same cell, with the host's atoms taken from or given to the perfect crystal.", "known_errors": "In random cases without a gap, a second search, twice as hard and on another potential, changed the easiest direction's value by 0.03 eV on average (2% of the mean value), and by over 0.1 eV in 4 of 32, and the other direction's by 0.02 eV on average (1% of the mean value), and by over 0.1 eV in 3 of 32. In tests, mostly of metals' grain boundaries, a new search in a cell of about twice the area changed the easiest direction's value by 0.15 eV on average (8% of the mean value), and by over 0.1 eV in 7 of 12, and the other direction's by 0.13 eV on average (6% of the mean value), and by over 0.1 eV in 3 of 11. One ordered boundary or interface at 0 K isn't a real one, which is more disordered and has many routes.", "lab_check": "This sort missed its lab check, of activation energies along wires' interfaces. Differences between liners or caps were off by 0.39 eV, or 128% of their measured size. Real liners and caps are often amorphous, and ours are crystals.", "clean_interface": {"method": "r²SCAN", "surface_cells_of_wire_and_partner": [4, 3], "angle_between_their_shortest_lattice_vectors_deg": 30.0, "wire_strain_percent": 0, "partner_principal_strains_percent": [-0.6, -0.6], "wire_thickness_A": 14.0, "partner_thickness_A": 9.9, "wire_atoms_in_a_full_layer": 12, "wire_atoms_added_at_the_interface": 0, "wires_outer_layers": [{"atoms": 12, "spacing_from_the_partners_first_layer_A": 1.65}], "pairs_across_the_interface": {"Cu-N": {"shortest_A": 1.88, "within_2.44_A": {"pairs_per_nm2": 31.6, "mean_A": 2.1}}, "Cu-Ta": {"shortest_A": 2.92, "within_3.62_A": {"pairs_per_nm2": 40.6, "mean_A": 3.34}}}, "work_of_parting_one_layer_within_the_wire_J_m2": 3.32, "found_by": "learned potentials' searches over translations and the number of the wire's atoms, with the lowest forms relaxed in r²SCAN. The orientation and termination were chosen, and the interface was kept sharp."}, "in_the_perfect_crystal": [{"defect": "Na on a site", "searched": {"PET-MAD": {"starts": 5, "forms": 1}, "r²SCAN": {"forms": 1}}, "forms": [{"form": "A", "Na": {"neighbours_A": {"Cu": [2.61, 2.61, 2.61, 2.61, 2.61, 2.61, 2.61, 2.61, 2.61, 2.61, 2.61, 2.61]}, "next_atom_beyond_those_A": 3.55, "Voronoi_volume_A3": 12.5, "from_the_nearest_Cu_site_A": 0.0, "Bader_charge_e": 0.74}, "over_the_lowest_form_eV": {"r²SCAN": 0.0}}], "lowest_form_over_the_lowest_state_of_Na_here_eV": {"r²SCAN": 0.0, "PBEsol": 0.0, "RPBE": 0.0}}, {"defect": "Na in place of Cu, with one Cu vacancy", "searched": {"PET-MAD": {"starts": 20, "forms": 6, "paths": 8}, "r²SCAN": {"forms": 2, "paths": 2}}, "forms": [{"form": "A", "Na": {"neighbours_A": {"Cu": [2.51, 2.52, 2.52, 2.52, 2.63, 2.63, 2.79, 2.8, 2.8, 2.8, 2.95, 3.2, 3.21]}, "next_atom_beyond_those_A": 3.61, "Voronoi_volume_A3": 14.6, "from_the_nearest_Cu_site_A": 0.47, "Bader_charge_e": 0.75}, "emptiest_Cu_site_before_it_was_emptied": {"neighbours_A": {"Cu": [2.53, 2.53, 2.53, 2.53, 2.53, 2.53, 2.53, 2.53, 2.53, 2.53, 2.53, 2.53]}, "next_atom_beyond_those_A": 3.58, "Voronoi_volume_A3": 11.4}, "nearest_atom_to_that_site_now_A": 2.06, "Na_to_that_A": 2.06, "over_the_lowest_form_eV": {"r²SCAN": 0.0}}, {"form": "B", "Na": {"neighbours_A": {"Cu": [2.6, 2.6, 2.6, 2.6, 2.6, 2.61, 2.61, 2.61, 2.62, 2.62, 2.62, 2.62]}, "next_atom_beyond_those_A": 3.54, "Voronoi_volume_A3": 12.6, "from_the_nearest_Cu_site_A": 0.02, "Bader_charge_e": 0.74}, "emptiest_Cu_site_before_it_was_emptied": {"neighbours_A": {"Cu": [2.53, 2.53, 2.53, 2.53, 2.53, 2.53, 2.53, 2.53, 2.53, 2.53, 2.53, 2.53]}, "next_atom_beyond_those_A": 3.58, "Voronoi_volume_A3": 11.4}, "nearest_atom_to_that_site_now_A": 2.43, "Na_to_that_A": 4.36, "over_the_lowest_form_eV": {"r²SCAN": 0.34}}], "lowest_form_over_the_lowest_state_of_Na_here_eV": {"r²SCAN": 0.81, "PBEsol": 0.9, "RPBE": 0.67}, "main_hops": [{"hop": 1, "between_forms": ["A", "A"], "atoms_that_move_A": [["Na", 1.6]], "Na_at_the_top": {"neighbours_A": {"Cu": [2.44, 2.45, 2.45, 2.45, 2.82, 2.82, 2.82, 2.82]}, "next_atom_beyond_those_A": 3.3, "Voronoi_volume_A3": 15.6, "Bader_charge_e": 0.76}, "top_over_its_two_ends_eV": {"r²SCAN": [0.09, 0.09]}, "top_over_the_lowest_form_eV": {"r²SCAN": 0.09}}, {"hop": 2, "between_forms": ["A", "B"], "atoms_that_move_A": [["Cu", 2.41]], "Cu_at_the_top": {"neighbours_A": {"Cu": [2.33, 2.34, 2.34, 2.35]}, "next_atom_beyond_those_A": 2.72, "Voronoi_volume_A3": 14.3, "Bader_charge_e": 0.03}, "top_over_its_two_ends_eV": {"r²SCAN": [0.8, 0.46]}, "top_over_the_lowest_form_eV": {"r²SCAN": 0.8}}], "lowest_route_in_any_direction": {"hops_in_a_repeat": 7, "repeat_A": 2.53, "highest_hop": 2, "migration_barrier_eV": {"r²SCAN": 0.8, "PBEsol": 0.82, "RPBE": 0.69}}}, {"defect": "Na as an interstitial, or on a site beside an interstitial Cu atom", "not_calculated": "The learned potential put this defect's forms, and any routes that it found, over 1 eV above another's."}], "at_the_interface": [{"defect": "Na on a site", "searched": {"PET-MAD": {"starts": 20, "forms": 4}, "r²SCAN": {"forms": 1}}, "forms": [{"form": "A", "Na": {"height_A": -0.7, "neighbours_A": {"N": [2.19, 2.2]}, "next_atom_beyond_those_A": 2.53, "Voronoi_volume_A3": 11.7, "from_the_nearest_Cu_site_A": 0.39, "Bader_charge_e": 0.78}, "over_the_lowest_form_eV": {"r²SCAN": 0.0}}], "lowest_form_over_the_lowest_state_of_Na_here_eV": {"r²SCAN": 0.0, "PBEsol": 0.0, "RPBE": 0.0}}, {"defect": "Na in place of Cu, with one Cu vacancy", "searched": {"PET-MAD": {"starts": 96, "forms": 60, "paths": 95}, "r²SCAN": {"forms": 8, "paths": 11}}, "forms": [{"form": "A", "Na": {"height_A": -0.69, "neighbours_A": {"N": [2.14, 2.29, 2.53], "Cu": [2.44, 2.58, 2.6, 2.68]}, "next_atom_beyond_those_A": 2.78, "Voronoi_volume_A3": 13.2, "from_the_nearest_Cu_site_A": 0.55, "Bader_charge_e": 0.79}, "emptiest_Cu_site_before_it_was_emptied": {"height_A": -0.77, "neighbours_A": {"N": [2.13, 2.14]}, "next_atom_beyond_those_A": 2.48, "Voronoi_volume_A3": 10.9}, "nearest_atom_to_that_site_now_A": 2.15, "Na_to_that_A": 2.15, "over_the_lowest_form_eV": {"r²SCAN": 0.0}}, {"form": "B", "Na": {"height_A": -0.69, "neighbours_A": {"N": [2.14, 2.29, 2.54], "Cu": [2.44, 2.56, 2.65, 2.65, 2.65]}, "next_atom_beyond_those_A": 2.82, "Voronoi_volume_A3": 13.1, "from_the_nearest_Cu_site_A": 0.55, "Bader_charge_e": 0.79}, "emptiest_Cu_site_before_it_was_emptied": {"height_A": -0.77, "neighbours_A": {"N": [2.13, 2.14]}, "next_atom_beyond_those_A": 2.48, "Voronoi_volume_A3": 10.9}, "nearest_atom_to_that_site_now_A": 2.16, "Na_to_that_A": 2.16, "over_the_lowest_form_eV": {"r²SCAN": 0.02}}, {"form": "C", "Na": {"height_A": -0.77, "neighbours_A": {"N": [2.18, 2.28, 2.72], "Cu": [2.48, 2.51, 2.59, 2.62, 2.7, 2.78, 2.8, 2.84], "Ta": [2.88]}, "next_atom_beyond_those_A": 3.28, "Voronoi_volume_A3": 13.1, "from_the_nearest_Cu_site_A": 0.27, "Bader_charge_e": 0.79}, "emptiest_Cu_site_before_it_was_emptied": {"height_A": -0.77, "neighbours_A": {"N": [2.13, 2.14]}, "next_atom_beyond_those_A": 2.48, "Voronoi_volume_A3": 10.9}, "nearest_atom_to_that_site_now_A": 2.17, "Na_to_that_A": 2.3, "over_the_lowest_form_eV": {"r²SCAN": 0.16}}, {"form": "D", "Na": {"height_A": -0.75, "neighbours_A": {"N": [2.2, 2.2]}, "next_atom_beyond_those_A": 2.57, "Voronoi_volume_A3": 11.9, "from_the_nearest_Cu_site_A": 0.18, "Bader_charge_e": 0.78}, "emptiest_Cu_site_before_it_was_emptied": {"height_A": -0.77, "neighbours_A": {"N": [2.13, 2.14]}, "next_atom_beyond_those_A": 2.48, "Voronoi_volume_A3": 10.9}, "nearest_atom_to_that_site_now_A": 2.16, "Na_to_that_A": 4.33, "over_the_lowest_form_eV": {"r²SCAN": 0.27}}, {"form": "E", "Na": {"height_A": -0.77, "neighbours_A": {"N": [2.33, 2.33, 2.34], "Cu": [2.47, 2.47, 2.48]}, "next_atom_beyond_those_A": 2.75, "Voronoi_volume_A3": 13.5, "from_the_nearest_Cu_site_A": 0.84, "Bader_charge_e": 0.8}, "emptiest_Cu_site_before_it_was_emptied": {"height_A": -0.98, "neighbours_A": {"N": [1.88], "Cu": [2.42, 2.42, 2.42, 2.48, 2.48, 2.48, 2.59, 2.59, 2.59]}, "next_atom_beyond_those_A": 3.41, "Voronoi_volume_A3": 10.5}, "nearest_atom_to_that_site_now_A": 1.65, "Na_to_that_A": 1.65, "over_the_lowest_form_eV": {"r²SCAN": 0.3}}], "lowest_form_over_the_lowest_state_of_Na_here_eV": {"r²SCAN": 0.14, "PBEsol": 0.23, "RPBE": 0.0}, "main_hops": [{"hop": 1, "between_forms": ["D", "E"], "atoms_that_move_A": [["Cu", 2.28], ["Na", 1.02]], "Na_at_the_top": {"height_A": -0.78, "neighbours_A": {"N": [2.24, 2.25]}, "next_atom_beyond_those_A": 2.51, "Voronoi_volume_A3": 12.6, "Bader_charge_e": 0.79}, "top_over_its_two_ends_eV": {"r²SCAN": [0.32, 0.3]}, "top_over_the_lowest_form_eV": {"r²SCAN": 0.6}}, {"hop": 2, "between_forms": ["one that isn't listed", "D"], "atoms_that_move_A": [["Cu", 2.56]], "Cu_at_the_top": {"height_A": -0.85, "neighbours_A": {"N": [1.91]}, "next_atom_beyond_those_A": 2.3, "Voronoi_volume_A3": 13.3, "Bader_charge_e": 0.34}, "top_over_the_lowest_form_eV": {"r²SCAN": 0.67}}, {"hop": 3, "between_forms": ["B", "C"], "atoms_that_move_A": [["Cu", 2.29]], "Cu_at_the_top": {"height_A": -0.83, "neighbours_A": {"N": [1.94, 2.59], "Cu": [2.24, 2.44, 2.58], "Na": [2.41]}, "next_atom_beyond_those_A": 2.7, "Voronoi_volume_A3": 13.4, "Bader_charge_e": 0.33}, "top_over_its_two_ends_eV": {"r²SCAN": [0.72, 0.58]}, "top_over_the_lowest_form_eV": {"r²SCAN": 0.74}}], "lowest_route_along_[-101]": {"hops_in_a_repeat": 14, "repeat_A": {"[-101]": 2.53, "[1-21]": 4.38}, "highest_hop": 3, "migration_barrier_eV": {"r²SCAN": 0.74, "PBEsol": 0.77, "RPBE": 0.65}}, "lowest_route_along_[1-21]": {"hops_in_a_repeat": 14, "repeat_A": {"[-101]": 2.53, "[1-21]": 4.38}, "highest_hop": 3, "migration_barrier_eV": {"r²SCAN": 0.74, "PBEsol": 0.77, "RPBE": 0.65}}}, {"defect": "Na as an interstitial, or on a site beside an interstitial Cu atom", "not_calculated": "The learned potential put this defect's forms, and any routes that it found, over 1 eV above another's."}], "result": {"in the perfect crystal": {"carried_in_r²SCAN_by": "Na in place of Cu, with one Cu vacancy", "activation_energy_eV": {"r²SCAN": 1.61, "PBEsol": 1.72, "RPBE": 1.37}}, "along [-101]": {"carried_in_r²SCAN_by": "Na in place of Cu, with one Cu vacancy", "activation_energy_eV": {"r²SCAN": 0.87, "PBEsol": 0.99, "RPBE": 0.66}}, "along [1-21]": {"carried_in_r²SCAN_by": "Na in place of Cu, with one Cu vacancy", "activation_energy_eV": {"r²SCAN": 0.87, "PBEsol": 0.99, "RPBE": 0.66}}, "segregation_energy_eV_negative_if_bound": {"r²SCAN": -1.18, "PBEsol": -1.11, "RPBE": -1.22}, "easiest_top_over_the_lowest_state_in_the_perfect_crystal_eV": {"r²SCAN": -0.3, "PBEsol": -0.12, "RPBE": -0.56}, "easiest_direction_less_the_perfect_crystal_eV": {"r²SCAN": -0.73, "PBEsol": -0.73, "RPBE": -0.71}, "agreement": "The methods agree on the sign. In r²SCAN, PBEsol and RPBE the activation energy is lower along the interface. They span 0.02 eV, or 3% of the largest.", "with_the_segregation_energy_counted": {"about": "That difference plus the segregation energy is the change in the activation energy of the flux of Na, while it's dilute and in equilibrium with the perfect crystal. A strongly bound one soon fills its sites, and then gains less.", "easiest_direction_less_the_perfect_crystal_eV": {"r²SCAN": -1.91, "PBEsol": -1.84, "RPBE": -1.92}, "agreement": "The methods agree on the sign. In r²SCAN, PBEsol and RPBE that flux has a lower activation energy along the interface. They span 0.08 eV, or 4% of the largest."}, "log10_rates": {"about": "The common logarithm of (kT/h) exp(−E/kT), per second, with that activation energy as E. The prefactor is assumed, and entropies and correlation are left out, so it may be off by a few powers of ten.", "at_100_C": {"easiest direction": {"r²SCAN": 1.1, "PBEsol": -0.5, "RPBE": 4.0, "spread": 4.5}, "perfect crystal": {"r²SCAN": -8.9, "PBEsol": -10.3, "RPBE": -5.6, "spread": 4.7}}, "at_400_C": {"easiest direction": {"r²SCAN": 6.6, "PBEsol": 5.7, "RPBE": 8.2, "spread": 2.5}, "perfect crystal": {"r²SCAN": 1.1, "PBEsol": 0.3, "RPBE": 2.9, "spread": 2.6}}}}, "structures": {"of": "Na in place of Cu, with one Cu vacancy, at the interface, relaxed in r²SCAN", "cell_A": [[7.5849, 4.3791, 0.0], [-7.5849, 4.3791, 0.0], [0.0, 0.0, 23.9352]], "interface_at_z_A": 11.97, "symbols": "Ta Ta Ta N N N Ta Ta Ta N N N Ta Ta Ta N N N Cu Cu Cu Cu Cu Cu Cu Cu Cu Cu Cu Cu N N N Ta Ta Ta N N N Ta Ta Ta N N N N N N Ta Ta Ta N N N Ta Ta Ta N N N N N N Ta Ta Ta N N N Ta Ta Ta N N N Cu Cu Cu Cu Cu Cu Cu Cu Cu Cu Cu Cu Cu Cu Cu Cu Cu Cu Cu Cu Cu Cu Cu Cu Cu Cu Cu Cu Cu Cu Cu Cu Cu Cu Cu Cu Cu Cu Cu Cu Cu Cu Cu Cu Cu Cu Cu Cu Cu Cu Cu Cu Cu Cu Cu Cu Cu Cu Cu Cu Cu Cu Cu Cu Cu Cu Cu Cu Cu Cu Na", "lowest_form_A": [[-1.68, 2.92, 19.83], [3.37, 0.01, 19.83], [0.84, 1.46, 19.83], [1.68, 2.92, 20.98], [1.68, 0.0, 21.09], [-0.84, 1.46, 21.1], [-4.21, 7.3, 19.83], [0.84, 4.39, 19.83], [-1.69, 5.84, 19.83], [-0.84, 7.3, 20.98], [-0.84, 4.38, 21.09], [-3.37, 5.84, 21.1], [0.85, 7.3, 19.83], [5.9, 4.39, 19.83], [3.37, 5.84, 19.83], [4.21, 7.3, 20.98], [4.21, 4.38, 21.09], [1.68, 5.84, 21.1], [1.68, 2.92, 22.86], [2.97, 0.68, 22.65], [0.45, 0.78, 22.65], [-0.9, 2.92, 22.65], [-0.84, 7.3, 22.86], [0.45, 5.06, 22.65], [-2.08, 5.16, 22.65], [-3.43, 7.3, 22.65], [4.21, 7.3, 22.86], [5.5, 5.06, 22.65], [2.98, 5.16, 22.65], [1.63, 7.3, 22.65], [1.69, 2.87, 12.81], [1.68, -0.09, 12.84], [-0.85, 1.48, 12.77], [-1.68, 2.91, 14.01], [3.37, -0.01, 14.03], [0.84, 1.43, 13.98], [1.69, 2.91, 15.49], [1.68, -0.02, 15.52], [-0.84, 1.45, 15.5], [3.37, 2.91, 16.92], [3.37, -0.01, 16.93], [0.84, 1.45, 16.92], [1.68, 2.91, 18.34], [1.68, -0.0, 18.34], [-0.84, 1.46, 18.34], [-0.84, 7.28, 12.87], [-0.85, 4.38, 12.77], [-3.33, 5.81, 12.8], [-4.21, 7.28, 14.0], [0.85, 4.35, 14.0], [-1.68, 5.82, 14.03], [-0.84, 7.29, 15.52], [-0.84, 4.37, 15.51], [-3.37, 5.83, 15.51], [0.84, 7.29, 16.93], [0.84, 4.37, 16.92], [-1.68, 5.83, 16.93], [-0.84, 7.3, 18.34], [-0.84, 4.38, 18.34], [-3.37, 5.84, 18.34], [4.2, 7.3, 12.87], [4.2, 4.38, 12.76], [1.68, 5.82, 12.78], [0.84, 7.28, 14.04], [5.9, 4.38, 14.0], [3.37, 5.82, 14.02], [4.22, 7.28, 15.52], [4.22, 4.37, 15.5], [1.69, 5.82, 15.51], [5.9, 7.29, 16.92], [5.9, 4.37, 16.92], [3.37, 5.83, 16.93], [4.21, 7.3, 18.34], [4.21, 4.37, 18.34], [1.68, 5.83, 18.35], [2.95, 2.2, 0.84], [4.22, 0.05, 0.83], [1.68, 0.04, 0.77], [0.39, 2.23, 0.84], [-0.85, 1.53, 2.9], [-2.11, 3.72, 2.88], [0.41, 3.73, 2.87], [1.67, 1.52, 2.88], [0.42, 0.83, 4.94], [-0.86, 3.04, 4.93], [1.68, 3.03, 4.93], [2.94, 0.84, 4.94], [1.68, 0.14, 6.99], [0.38, 2.35, 6.96], [2.96, 2.34, 6.97], [4.2, 0.14, 7.01], [0.36, 3.84, 9.03], [1.65, 1.69, 8.93], [-0.83, 1.64, 9.12], [-2.13, 3.84, 9.09], [1.6, 3.27, 10.95], [-0.9, 3.06, 11.21], [0.42, 6.58, 0.84], [1.7, 4.43, 0.83], [-0.85, 4.42, 0.77], [-2.13, 6.61, 0.84], [-3.38, 5.91, 2.9], [-4.64, 8.1, 2.87], [-2.11, 8.11, 2.88], [-0.86, 5.9, 2.88], [-2.12, 5.22, 4.94], [-3.37, 7.41, 4.93], [-0.84, 7.41, 4.95], [0.41, 5.22, 4.95], [-0.87, 4.53, 6.99], [-2.11, 6.72, 7.0], [0.42, 6.7, 7.04], [1.67, 4.53, 7.01], [-2.1, 8.21, 9.06], [-0.86, 6.0, 9.08], [-3.38, 6.03, 9.08], [-4.64, 8.22, 9.05], [-0.85, 7.46, 11.01], [0.35, 5.27, 11.22], [-2.2, 5.34, 11.2], [-3.39, 7.57, 11.13], [5.48, 6.58, 0.84], [6.76, 4.43, 0.83], [4.21, 4.42, 0.77], [2.92, 6.61, 0.84], [1.68, 5.91, 2.91], [0.42, 8.1, 2.88], [2.94, 8.1, 2.88], [4.2, 5.9, 2.89], [2.94, 5.21, 4.95], [1.68, 7.4, 4.96], [4.2, 7.4, 4.95], [5.48, 5.22, 4.96], [4.22, 4.52, 7.0], [2.94, 6.69, 7.03], [5.47, 6.71, 7.03], [6.74, 4.53, 7.03], [2.91, 8.18, 9.05], [4.23, 5.98, 9.1], [1.67, 6.01, 9.17], [0.44, 8.24, 9.1], [4.18, 7.47, 11.0], [5.65, 5.25, 11.2], [2.99, 5.35, 11.22], [1.59, 7.44, 11.24], [2.58, 1.06, 11.27]], "top_of_the_easiest_route_A": [[-1.68, 2.92, 19.83], [3.37, 0.01, 19.83], [0.84, 1.46, 19.83], [1.68, 2.92, 20.98], [1.68, 0.0, 21.09], [-0.84, 1.46, 21.1], [-4.21, 7.3, 19.83], [0.84, 4.39, 19.83], [-1.69, 5.84, 19.83], [-0.84, 7.3, 20.98], [-0.84, 4.38, 21.09], [-3.37, 5.84, 21.1], [0.85, 7.3, 19.83], [5.9, 4.39, 19.83], [3.37, 5.84, 19.83], [4.21, 7.3, 20.98], [4.21, 4.38, 21.09], [1.68, 5.84, 21.1], [1.68, 2.92, 22.86], [2.97, 0.68, 22.65], [0.45, 0.78, 22.65], [-0.9, 2.92, 22.65], [-0.84, 7.3, 22.86], [0.45, 5.06, 22.65], [-2.08, 5.16, 22.65], [-3.43, 7.3, 22.65], [4.21, 7.3, 22.86], [5.5, 5.06, 22.65], [2.98, 5.16, 22.65], [1.63, 7.3, 22.65], [1.72, 2.92, 12.84], [1.66, -0.03, 12.79], [-0.84, 1.47, 12.76], [-1.68, 2.93, 14.01], [3.37, 0.02, 14.03], [0.85, 1.46, 14.01], [1.69, 2.92, 15.51], [1.68, 0.0, 15.51], [-0.84, 1.46, 15.5], [3.37, 2.92, 16.92], [3.37, 0.0, 16.93], [0.84, 1.46, 16.92], [1.69, 2.92, 18.34], [1.69, 0.0, 18.34], [-0.84, 1.46, 18.34], [-0.85, 7.3, 12.85], [-0.8, 4.37, 12.78], [-3.34, 5.86, 12.83], [-4.2, 7.31, 14.0], [0.85, 4.38, 14.02], [-1.68, 5.82, 14.0], [-0.84, 7.31, 15.51], [-0.84, 4.38, 15.51], [-3.37, 5.84, 15.51], [0.84, 7.3, 16.93], [0.85, 4.38, 16.92], [-1.68, 5.84, 16.92], [-0.84, 7.3, 18.34], [-0.84, 4.38, 18.34], [-3.37, 5.84, 18.34], [4.21, 7.34, 12.84], [4.21, 4.42, 12.78], [1.69, 5.84, 12.79], [0.85, 7.3, 14.03], [5.9, 4.39, 14.02], [3.38, 5.85, 14.02], [4.22, 7.3, 15.51], [4.22, 4.39, 15.51], [1.69, 5.84, 15.51], [5.9, 7.3, 16.92], [5.9, 4.38, 16.92], [3.37, 5.84, 16.92], [4.21, 7.3, 18.34], [4.21, 4.38, 18.34], [1.69, 5.84, 18.35], [2.95, 2.17, 0.84], [4.22, 0.02, 0.84], [1.68, -0.0, 0.77], [0.39, 2.19, 0.84], [-0.86, 1.46, 2.9], [-2.12, 3.65, 2.88], [0.4, 3.66, 2.88], [1.66, 1.45, 2.87], [0.4, 0.73, 4.94], [-0.88, 2.92, 4.95], [1.65, 2.92, 4.93], [2.92, 0.72, 4.92], [1.67, 0.0, 6.97], [0.36, 2.2, 6.99], [2.91, 2.19, 6.96], [4.18, -0.02, 6.96], [0.32, 3.67, 9.07], [1.62, 1.5, 8.99], [-0.91, 1.46, 9.17], [-2.17, 3.67, 9.07], [1.56, 3.02, 10.97], [0.37, 0.88, 11.21], [-1.01, 3.0, 11.22], [0.42, 6.55, 0.84], [1.69, 4.39, 0.84], [-0.85, 4.38, 0.77], [-2.14, 6.57, 0.84], [-3.39, 5.84, 2.89], [-4.65, 8.02, 2.88], [-2.12, 8.03, 2.88], [-0.86, 5.83, 2.88], [-2.13, 5.11, 4.94], [-3.39, 7.3, 4.94], [-0.85, 7.3, 4.95], [0.4, 5.11, 4.97], [-0.88, 4.39, 7.02], [-2.11, 6.57, 6.98], [0.41, 6.56, 7.06], [1.65, 4.37, 7.04], [-2.13, 7.98, 9.1], [-0.91, 5.84, 9.14], [-3.41, 5.83, 8.92], [-4.64, 8.0, 9.09], [-0.59, 7.43, 10.98], [0.3, 5.11, 11.24], [-2.6, 6.46, 11.14], [5.47, 6.54, 0.84], [6.75, 4.39, 0.84], [4.2, 4.38, 0.77], [2.92, 6.57, 0.84], [1.67, 5.83, 2.91], [0.41, 8.03, 2.88], [2.93, 8.03, 2.88], [4.19, 5.82, 2.88], [2.92, 5.09, 4.95], [1.66, 7.29, 4.95], [4.19, 7.28, 4.93], [5.46, 5.1, 4.96], [4.19, 4.36, 7.01], [2.91, 6.53, 7.0], [5.44, 6.56, 7.03], [6.72, 4.39, 7.04], [2.92, 7.97, 9.01], [4.18, 5.76, 9.06], [1.64, 5.8, 9.2], [0.48, 8.09, 9.04], [4.19, 7.17, 10.97], [5.44, 4.93, 11.22], [2.96, 5.03, 11.24], [1.73, 7.25, 11.24], [2.95, 0.79, 11.19]]}, "run_times": ["search for forms and paths on the learned potential PET-MAD, 13 runs (107 to 147 atoms): 2 to 2,418 s each on 8 vCPUs (AMD EPYC, Intel Xeon).", "search for forms and paths on the learned potential PET-MAD, 2 runs (146 to 148 atoms): 1,856 to 2,918 s each on 16 vCPUs (AMD EPYC, Intel Xeon).", "force constants on the learned potential PET-MAD, from which DFT's optimiser starts, 7 runs (146 to 147 atoms): 74 to 172 s each on 8 vCPUs (AMD EPYC, Intel Xeon).", "r²SCAN relaxations of forms, paths and saddles in the DFT code, 9 runs (146 to 147 atoms): 13 to 154 s each on one H100.", "r²SCAN single point, with a search for lower electronic states, in the DFT code, 15 runs (107 to 147 atoms): 37 to 107 s each on one H100.", "PBEsol stresses of the perfect crystal, for its lattice, in the DFT code (1 atoms): 4 s on 16 vCPUs (AMD EPYC).", "PBEsol single point, with a search for lower electronic states, in the DFT code, 8 runs (107 to 147 atoms): 24 to 46 s each on one H100.", "RPBE stresses of the perfect crystal, for its lattice, in the DFT code (1 atoms): 5 s on 16 vCPUs (AMD EPYC).", "RPBE single point, with a search for lower electronic states, in the DFT code, 8 runs (107 to 147 atoms): 26 to 42 s each on one H100.", "r²SCAN single point, with a search for lower electronic states, in the DFT code (147 atoms): 881 s on 16 vCPUs (AMD EPYC).", "PBEsol single point, with a search for lower electronic states, in the DFT code (147 atoms): 477 s on 16 vCPUs (AMD EPYC).", "RPBE single point, with a search for lower electronic states, in the DFT code (147 atoms): 590 s on 16 vCPUs (AMD EPYC).", "r²SCAN relaxations of forms, paths and saddles in the DFT code, 5 runs (107 to 108 atoms): 197 to 404 s each on 8 vCPUs (AMD EPYC 9755)."]}